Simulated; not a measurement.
{"formula": "Pb(AsF6)F", "space_group": "P-1", "property": "surface energy and band edges", "of": {"face": "(-1 3 1)", "termination": "half a plane of F, with half a plane of As2F10 at 1.73 Å, 2 F at 1.92 Å, Pb at 2.03 Å, Pb at 3.36 Å, half a plane of F at 3.47 Å and As2F10 at 3.66 Å beneath it as cut"}, "method": {"name": "r²SCAN+rVV10 on a slab, with HSE06 for the band edges that are marked so", "program": "dft", "known_error": "In our tests on ten faces, ionisation energies were on average 0.4 eV off in HSE06 and 0.8 in r²SCAN, and up to 1.1 and 1.7 too low (MgO), and seven faces' affinities 0.3 and 0.4 eV off on average, and up to 0.9 and 1.2; the surface energy is untested."}, "notes": ["Layers, chains or molecules can stay where the learned potential left them, with forces under the limit, so the outer atoms' moves are unsure.", "The cut isn't flat, but goes round some atoms.", "The cut breaks 1.7 Pb–F (2.45 Å) bonds per nm², besides 5.1 Pb–F (2.80 Å) contacts, for the two new faces together.", "The slab is bare and stoichiometric. A learned potential (PET-OMat) chose its cut and starting positions, from which r²SCAN+rVV10 relaxed it, with its middle held. A reconstruction may have been missed.", "The remaining notes are on the crystal's structure and ground state.", "Without spin–orbit coupling, the gap in r²SCAN+rVV10 of a halide of Tl or Pb is typically about 10% too narrow.", "With spin–orbit coupling a gap in r²SCAN+rVV10 is usually too narrow, so it needn't be nearer the real one than the gap without."], "structure": {"cell": {"a": 4.608, "b": 7.194, "c": 7.355, "alpha": 106.36, "beta": 101.82, "gamma": 90.48}, "sites": [["Pb", "2i", 0.1753, 0.3466, 0.2914], ["As", "2i", 0.3508, 0.1868, 0.7858], ["F", "2i", 0.0702, 0.063, 0.8395], ["F", "2i", 0.1261, 0.185, 0.563], ["F", "2i", 0.2106, 0.4062, 0.8941], ["F", "2i", 0.2807, 0.5753, 0.5892], ["F", "2i", 0.3684, 0.6877, 0.2668], ["F", "2i", 0.4266, 0.8002, 0.9886], ["F", "2i", 0.4831, 0.9678, 0.6798]], "relaxed_in": "r²SCAN+rVV10", "starting_structure": "a measured one from the Crystallography Open Database", "slab": {"atoms": 162, "thickness_A": 17.3, "surface_cell": {"a": 7.84, "b": 15.53, "gamma": 103.1}}}, "values": {"surface_energy_J_per_m2": 0.33, "ionisation_energy_eV": 9.41, "electron_affinity_eV": 4.4, "ionisation_energy_hse06_eV": 10.04, "electron_affinity_hse06_eV": 4.02, "gap_at_face_eV": 5.01, "tensile_surface_stress_averaged_over_directions_N_per_m": 0.3, "outer_atoms_move_out_from_slab_middle_A": {"F": 0.06}}, "ground_state": {"method": "r²SCAN+rVV10", "program": "dft", "energy_above_hull_meV_per_atom": 0, "magnetic_order": "none"}, "notes_on_the_results": {"notes": ["The values leave out spin–orbit coupling, which takes the crystal's gap from 5.01 to 4.88 eV, and can move both band edges."]}, "run_times": {"this_property": ["The learned potential PET-OMat, first guess at the structure, which DFT may not use (18 atoms): 18 s on 4 vCPUs (Intel Xeon).", "The learned potential PET-OMat, screening and relaxations of candidate slabs, 4 runs (at most 128 atoms): from 2.8 min (1 face) to 15 min (16 faces) on 16 vCPUs, summing to 30 min.", "r²SCAN+rVV10 relaxation in a fixed cell, 8 runs (cell with vacuum): from 37 s (54 atoms, 6 k-points, 9 steps) to 1.8 min (162 atoms, 6 k-points, 6 steps) on 16 vCPUs (AMD EPYC), summing to 8.4 min.", "r²SCAN+rVV10 single point, 15 runs: from 7 s (18 atoms, 60 k-points) to 91 s (162 atoms, 6 k-points, cell with vacuum) on 16 vCPUs (AMD EPYC), summing to 6.6 min.", "r²SCAN+rVV10 single point with band energies, 4 runs (cell with vacuum): from 63 s (90 atoms, 9 k-points, bands at 17 k-points) to 4.5 min (90 atoms, 10 k-points, bands at 22 k-points) on 16 vCPUs (AMD EPYC), summing to 11 min.", "r²SCAN+rVV10 single point with band energies, 2 runs (18 atoms, bands at 1 k-point): 13 s (24 k-points) and 16 s (40 k-points) on 4 vCPUs (AMD EPYC).", "HSE06 single point with band energies (18 atoms, 24 k-points, bands at 3 k-points): 15 s on 16 vCPUs (AMD EPYC).", "HSE06 single point, 4 runs (cell with vacuum): from 63 s (54 atoms, 4 k-points) to 2.4 min (108 atoms, 2 k-points) on 16 vCPUs (AMD EPYC), summing to 6.5 min.", "Together these used 17 vCPU-hours.", "These runs were for 4 cuts of its faces together."]}}